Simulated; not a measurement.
{"formula": "Ni20Zn3B6", "space_group": "Fm-3m", "property": "Bader charges", "method": {"name": "r²SCAN, with Bader's analysis of the density", "program": "our DFT code", "known_error": "In our tests on over 100 crystals, our DFT code's and VASP's mean charges of an element differed by 0.01 e in the median, and by about 0.3 e at most, in perchlorates, where our DFT code's match a calculation with all the electrons."}, "notes": ["Sites are numbered by element in the order of the structure's list, and are given only where an element's atoms differ by 0.05 e or more.", "A Bader charge is not an oxidation state: in a salt it's usually smaller, and in an alloy it also counts how the atoms share the space.", "Our own script averages the atoms' charges, and gives any maximum of the density on a bond between two like atoms of a non-metal or metalloid to those atoms.", "Electrons between the atoms, as in an electride, count as an atom's unless the density has a maximum there."], "structure": {"cell": {"a": 10.392}, "sites": [["Ni", "32f", 0.383, 0.383, 0.383], ["Ni", "48h", 0, 0.169, 0.169], ["Zn", "4a", 0, 0, 0], ["Zn", "8c", 0.25, 0.25, 0.25], ["B", "24e", 0.275, 0, 0]], "relaxed_in": "r²SCAN", "starting_structure": "a calculated one from the Materials Project"}, "values": {"mean_charges_e": {"Ni": 0.02, "Zn": 0.46, "B": -0.3}, "charges_of_unlike_sites_e": {"Zn1": 0.52, "Zn2": 0.42}, "mean_basin_volumes_Å3": {"Ni": 10.3, "Zn": 10.7, "B": 7.1}}, "ground_state": {"method": "r²SCAN", "program": "our DFT code", "energy_above_hull_meV_per_atom": 0, "magnetic_order": "none"}, "run_times": {"this_property": ["Our DFT code, r²SCAN single point with Bader charges (29 atoms, 7×7×7 k-mesh): 33 s on 16 vCPUs (AMD EPYC)."]}}